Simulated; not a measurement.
{"material": "amorphous SiO₂/largely crystalline HfO₂ with an oxide layer of 50% Cs and 50% Te", "family": "dipole layers between amorphous silica and largely crystalline hafnia", "design": {"dopant": "Te", "codopant": "Cs", "share": 50}, "added_cations_1e14_per_cm2": {"Cs": 3.63, "Te": 3.63}, "method": "Learned potentials made this structure. NEP89 quenched the two films, and PET-MAD relaxed them, and then, with every mass set to 25 u, melted the middle of the stack at 5000 K, held it at 3200 K for 4.5 ps, cooled it to 1400 K in 9 ps and then to 100 K, and relaxed it. r²SCAN at 500 eV (PAW, Γ point, dipole correction) then relaxed it for up to 12 steps, towards 0.12 eV/Å. Atoms tagged 0 stayed where the potentials put them, and those tagged 2 moved as one body. The undoped stacks' and crystalline oxides' values were calculated beforehand in the DFT code, with the same PAW files. A threshold shift is the vacuum step of a blank, which is the same stack with a layer of HfO₂, less this stack's.", "check_against_measurements": "This method missed its check: for six elements, differences between mean shifts were 0.32 V off, where 0.25 was allowed and predicting no change gives 0.44. That supports a large change's direction, and not its size. The other quantities are unchecked. No measured shift was compared for Cs. No measured shift was compared for Te.", "limits": "There is no silicon channel, gate metal or fixed charge, and the layer was put at the interface by hand. The potentials have no explicit long-range electrostatics. PET-MAD's energies favour large dipoles more than r²SCAN's do, so it probably exaggerates differences between layers. The slab's free faces can set its gap. The melt's height is fixed by an assumed volume for each oxide, which the added thickness mostly repeats.", "note": "This is one small glass. Its step scatters from glass to glass by 0.6 to 1.2 V, depending on the layer, so only the mean of many is a prediction. A state's shares are as the DFT code divides it among the atoms, and another division would give other shares.", "zero_of_the_shifts": "The blank only adds HfO₂ to HfO₂, which should shift nothing, yet its vacuum step lies 0.26 ± 0.05 V from that of the stack with no layer, for an unknown cause. So the zero of these shifts is unsure by about that much, and those from the blank were mostly more negative than the measured ones.", "threshold_shift_of_all_cells_V": {"mean": -1.445, "standard_error": 0.093, "cells": 127, "mean_from_the_stack_with_no_layer": -1.183}, "r2SCAN": {"vacuum_step_hafnia_less_silica_eV": 1.391, "slab_gap_eV": 2.457, "highest_filled_state_shares": {"Si": 0.0, "O": 0.95, "Hf": 0.05, "Cs": 0.0, "Te": 0.0}, "lowest_empty_state_shares": {"Si": 0.02, "O": 0.47, "Hf": 0.03, "Cs": 0.01, "Te": 0.47}, "threshold_shift_V": -2.353, "largest_force_left_eV_per_angstrom": 0.145, "dopants": {"Cs": {"effective_coordination_number": 6.01, "oxygen_bond_angstrom": 3.077, "share_of_its_oxygens_on_Si": 0.36, "share_of_its_oxygens_on_Hf": 0.64}, "Te": {"effective_coordination_number": 3.18, "oxygen_bond_angstrom": 1.929, "share_of_its_oxygens_on_Si": 0.31, "share_of_its_oxygens_on_Hf": 0.69}}, "Si_O_Si_bridges": 45, "oxygens_on_one_Si": 6, "O_O_bonds": 0}, "structure_from_the_learned_potentials": {"cell_angstrom": [10.5, 10.5, 30.0], "elements": "Si O Si O O Si Si O Si O O O O Si O Si O O O O Si O Si O O Si Si Si O O O O Si O O Si O O O Si O O O Si O Si O O O O O O O Si Si O O O O O O O Si Si Si O Si O O Si O O Hf Hf Hf Hf Hf O O O Hf Hf O Hf Hf O O O O O O Hf O O O O O O Hf Hf O Hf O O O O O O Hf O O O Hf O Hf O Hf Hf O O O O O Hf O Hf O O O O O Hf Hf O Hf Hf O O O O O O O O O Cs O Te O Cs O Cs O O Te O Te O O O Te Cs", "tags": "111100101001000000000101111000010101001010100010101100110001111111110011222122222111221121121212111112121112121222121121221212121221122121112122111111111111111111", "positions_angstrom": [[6.864, 4.69, 9.068], [2.643, 3.552, 10.612], [7.905, 0.06, 13.863], [7.727, 8.835, 11.147], [0.617, 8.298, 5.716], [5.634, 7.336, 8.396], [4.27, 3.273, 10.641], [6.863, 6.361, 8.846], [9.315, 9.156, 11.556], [8.092, 10.269, 7.792], [0.619, 5.64, 5.851], [4.79, 7.852, 9.635], [3.835, 1.949, 5.225], [0.667, 4.243, 6.681], [4.625, 6.351, 7.57], [8.202, 0.136, 6.197], [4.425, 3.103, 7.467], [7.179, 9.641, 5.385], [0.771, 4.534, 8.28], [8.822, 2.155, 8.426], [4.677, 1.736, 8.305], [5.427, 4.201, 9.826], [8.435, 2.931, 7.059], [2.583, 9.535, 9.786], [8.88, 2.686, 12.32], [2.837, 6.39, 11.588], [1.338, 2.558, 10.794], [1.352, 7.004, 6.311], [7.817, 1.752, 6.074], [5.42, 7.312, 5.224], [9.778, 3.491, 6.359], [10.456, 6.358, 10.075], [3.579, 0.453, 5.868], [6.645, 0.065, 12.836], [2.006, 3.444, 6.249], [3.907, 8.894, 10.492], [9.753, 10.49, 5.717], [1.272, 7.04, 7.945], [3.352, 7.962, 11.709], [5.799, 8.831, 5.79], [5.13, 9.925, 10.9], [2.869, 7.014, 5.763], [10.374, 9.628, 10.4], [7.788, 0.97, 8.84], [6.238, 1.427, 8.629], [0.658, 9.84, 6.213], [7.956, 4.254, 10.215], [2.009, 0.063, 5.659], [0.04, 3.498, 10.49], [0.725, 9.852, 7.822], [7.675, 0.652, 10.426], [3.506, 1.444, 17.504], [3.978, 0.544, 7.446], [3.627, 3.347, 6.071], [10.421, 6.378, 11.692], [1.255, 1.282, 9.751], [5.976, 8.555, 7.383], [4.214, 4.76, 5.472], [7.401, 4.099, 7.582], [1.389, 6.249, 12.353], [9.81, 7.766, 12.227], [4.171, 1.867, 9.824], [9.165, 3.861, 11.24], [1.171, 5.918, 9.086], [6.696, 10.139, 11.278], [3.91, 5.454, 12.302], [1.109, 10.192, 9.406], [9.388, 5.224, 12.136], [4.566, 9.791, 5.307], [4.319, 6.324, 5.967], [8.27, 1.457, 14.568], [2.511, 6.068, 10.005], [6.907, 4.45, 23.244], [9.494, 2.697, 24.343], [4.244, 9.699, 24.336], [0.026, 2.672, 20.694], [9.496, 9.696, 24.34], [8.347, 0.95, 24.768], [5.498, 6.198, 22.76], [2.776, 6.199, 22.955], [1.66, 4.45, 23.247], [5.852, 2.897, 20.502], [0.878, 2.377, 18.873], [4.725, 2.977, 16.739], [9.493, 6.196, 24.342], [5.538, 4.452, 24.719], [1.967, 5.726, 19.316], [4.464, 4.558, 20.496], [0.288, 7.952, 24.709], [9.485, 0.675, 20.097], [4.471, 7.032, 19.345], [1.66, 7.95, 23.239], [3.607, 9.482, 17.571], [8.346, 4.45, 24.771], [3.452, 2.181, 15.065], [0.287, 4.445, 24.717], [2.216, 7.231, 17.188], [9.317, 8.388, 20.445], [5.846, 6.304, 20.563], [4.488, 0.271, 19.066], [7.653, 9.587, 15.151], [6.909, 7.945, 23.241], [1.576, 3.925, 21.09], [2.773, 2.702, 22.959], [1.31, 0.95, 21.19], [9.006, 1.65, 17.147], [6.747, 8.119, 21.032], [0.249, 2.692, 22.761], [2.924, 3.73, 19.668], [8.028, 6.196, 22.949], [1.304, 2.153, 12.357], [5.495, 2.708, 22.76], [6.911, 0.95, 23.241], [2.773, 9.7, 22.948], [0.466, 9.647, 20.727], [5.536, 0.951, 24.708], [10.465, 0.701, 18.123], [2.74, 8.02, 19.244], [8.347, 7.942, 24.768], [8.757, 9.77, 18.079], [8.023, 2.701, 22.954], [3.097, 7.953, 24.766], [6.752, 0.99, 20.845], [4.244, 2.701, 24.345], [1.639, 8.016, 20.985], [1.658, 0.949, 23.241], [10.142, 6.36, 18.15], [3.097, 0.948, 24.767], [7.437, 6.256, 19.242], [0.246, 9.701, 22.755], [5.538, 7.95, 24.712], [7.76, 9.767, 20.015], [7.544, 0.39, 16.79], [3.096, 4.453, 24.776], [4.246, 6.2, 24.345], [9.245, 6.276, 19.932], [5.496, 9.695, 22.752], [9.488, 4.33, 20.244], [3.244, 4.165, 17.638], [6.864, 4.496, 21.153], [0.253, 6.195, 22.762], [5.854, 3.103, 18.456], [0.287, 0.945, 24.715], [8.02, 9.697, 22.959], [1.154, 0.39, 16.366], [8.267, 4.273, 16.819], [4.927, 4.259, 14.949], [1.402, 5.572, 17.538], [1.12, 9.603, 18.824], [10.317, 8.174, 15.49], [4.688, 2.971, 12.232], [6.589, 6.321, 12.517], [3.731, 9.481, 20.176], [9.196, 10.109, 12.892], [3.58, 3.673, 13.715], [6.343, 10.15, 18.493], [10.168, 2.195, 13.787], [10.302, 3.814, 14.59], [4.008, 1.988, 20.074], [5.956, 1.463, 16.309], [3.009, 0.204, 16.123], [5.614, 7.311, 16.779]]}, "structure_after_r2SCAN": {"cell_angstrom": [10.5, 10.5, 30.0], "elements": "Si O Si O O Si Si O Si O O O O Si O Si O O O O Si O Si O O Si Si Si O O O O Si O O Si O O O Si O O O Si O Si O O O O O O O Si Si O O O O O O O Si Si Si O Si O O Si O O Hf Hf Hf Hf Hf O O O Hf Hf O Hf Hf O O O O O O Hf O O O O O O Hf Hf O Hf O O O O O O Hf O O O Hf O Hf O Hf Hf O O O O O Hf O Hf O O O O O Hf Hf O Hf Hf O O O O O O O O O Cs O Te O Cs O Cs O O Te O Te O O O Te Cs", "tags": "111100101001000000000101111000010101001010100010101100110001111111110011222122222111221121121212111112121112121222121121221212121221122121112122111111111111111111", "positions_angstrom": [[6.873, 4.697, 9.066], [2.643, 3.582, 10.546], [7.957, 0.017, 13.749], [7.773, 8.814, 11.001], [0.617, 8.298, 5.716], [5.634, 7.336, 8.396], [4.27, 3.316, 10.57], [6.863, 6.361, 8.846], [9.347, 9.148, 11.462], [8.092, 10.269, 7.792], [0.619, 5.64, 5.851], [4.773, 7.844, 9.621], [3.835, 1.949, 5.225], [0.667, 4.243, 6.681], [4.625, 6.351, 7.57], [8.202, 0.136, 6.197], [4.425, 3.103, 7.467], [7.179, 9.641, 5.385], [0.771, 4.534, 8.28], [8.822, 2.155, 8.426], [4.677, 1.736, 8.305], [5.42, 4.214, 9.732], [8.435, 2.931, 7.059], [2.62, 9.596, 9.712], [8.935, 2.664, 12.26], [2.865, 6.452, 11.528], [1.341, 2.58, 10.732], [1.352, 7.004, 6.311], [7.817, 1.752, 6.074], [5.42, 7.312, 5.224], [9.778, 3.491, 6.359], [10.459, 6.358, 10.062], [3.579, 0.453, 5.868], [6.644, -0.091, 12.789], [2.006, 3.444, 6.249], [3.911, 8.934, 10.445], [9.753, 10.49, 5.717], [1.272, 7.04, 7.945], [3.296, 8.05, 11.661], [5.799, 8.831, 5.79], [5.16, 9.94, 10.805], [2.869, 7.014, 5.763], [10.423, 9.62, 10.334], [7.788, 0.97, 8.84], [6.238, 1.427, 8.629], [0.658, 9.84, 6.213], [7.959, 4.26, 10.207], [2.009, 0.063, 5.659], [0.056, 3.542, 10.453], [0.725, 9.852, 7.822], [7.688, 0.664, 10.416], [3.745, 1.553, 17.121], [3.978, 0.544, 7.446], [3.627, 3.347, 6.071], [10.447, 6.376, 11.682], [1.253, 1.324, 9.66], [5.976, 8.555, 7.383], [4.214, 4.76, 5.472], [7.401, 4.099, 7.582], [1.43, 6.252, 12.307], [9.838, 7.781, 12.174], [4.157, 1.877, 9.805], [9.181, 3.866, 11.226], [1.17, 5.92, 9.082], [6.724, 10.096, 11.216], [4.023, 5.569, 12.145], [1.135, 10.225, 9.375], [9.402, 5.234, 12.117], [4.566, 9.791, 5.307], [4.319, 6.324, 5.967], [8.22, 1.445, 14.415], [2.523, 6.101, 9.958], [7.534, 4.684, 22.738], [10.121, 2.93, 23.837], [4.871, 9.933, 23.829], [0.587, 2.871, 20.214], [10.123, 9.93, 23.834], [8.974, 1.184, 24.262], [6.125, 6.431, 22.254], [3.403, 6.433, 22.449], [2.287, 4.684, 22.74], [6.494, 3.066, 20.061], [1.295, 2.629, 18.331], [5.198, 3.012, 16.429], [10.12, 6.429, 23.836], [6.165, 4.686, 24.213], [2.696, 5.912, 18.858], [5.106, 4.748, 20.006], [0.914, 8.185, 24.203], [10.11, 0.893, 19.647], [5.076, 7.272, 18.887], [2.287, 8.184, 22.733], [4.136, 9.545, 17.097], [8.973, 4.684, 24.264], [3.895, 2.222, 14.669], [0.914, 4.679, 24.21], [2.727, 7.33, 16.679], [9.944, 8.633, 20.082], [6.446, 6.507, 20.094], [4.998, 0.421, 18.513], [7.883, 9.515, 15.015], [7.536, 8.178, 22.734], [2.161, 4.139, 20.595], [3.4, 2.936, 22.453], [1.963, 1.207, 20.663], [9.43, 1.779, 16.674], [7.359, 8.309, 20.588], [0.876, 2.926, 22.254], [3.55, 3.906, 19.265], [8.655, 6.429, 22.443], [1.298, 2.092, 12.262], [6.121, 2.942, 22.253], [7.537, 1.183, 22.735], [3.4, 9.934, 22.441], [1.122, 9.899, 20.228], [6.163, 1.185, 24.202], [10.965, 0.919, 17.639], [3.307, 8.196, 18.753], [8.974, 8.176, 24.262], [9.278, 9.931, 17.697], [8.65, 2.935, 22.448], [3.724, 8.187, 24.26], [7.482, 1.27, 20.463], [4.871, 2.935, 23.839], [2.214, 8.202, 20.472], [2.285, 1.183, 22.735], [10.805, 6.59, 17.908], [3.724, 1.182, 24.26], [8.093, 6.506, 18.85], [0.873, 9.934, 22.249], [6.165, 8.184, 24.206], [8.363, 9.953, 19.715], [7.934, 0.471, 16.557], [3.723, 4.687, 24.27], [4.872, 6.434, 23.839], [9.847, 6.528, 19.695], [6.123, 9.929, 22.246], [10.09, 4.567, 19.852], [3.799, 4.214, 17.22], [7.48, 4.695, 20.643], [0.88, 6.429, 22.256], [6.514, 3.264, 17.919], [0.914, 1.178, 24.208], [8.647, 9.931, 22.452], [1.583, 0.494, 15.85], [8.896, 4.514, 16.738], [5.324, 4.342, 14.656], [1.903, 5.73, 17.189], [1.649, 9.806, 18.294], [10.67, 8.35, 15.425], [4.752, 3.052, 12.111], [6.68, 6.363, 12.589], [4.199, 9.719, 19.683], [9.223, 10.165, 12.721], [3.808, 3.809, 13.642], [6.891, 10.256, 18.278], [10.256, 2.169, 13.709], [10.528, 3.826, 14.343], [4.683, 2.169, 19.532], [6.046, 1.166, 16.226], [3.463, 0.284, 15.716], [6.022, 7.318, 16.317]]}, "run_times": ["melt and quench of 2 cells with the learned potential PET-MAD, 64 runs (162 atoms): 2,031 to 5,428 s each on 4 vCPUs (AMD EPYC, Intel Xeon).", "r²SCAN relaxation, 127 runs (162 atoms): 138 to 1,164 s each on 16 vCPUs (AMD EPYC, Intel Xeon).", "HSE06 single point, 4 runs (162 atoms): 661 to 1,314 s each on 16 vCPUs (AMD EPYC, Intel Xeon)."]}